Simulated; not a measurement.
{"formula": "C12H16K2MgN12O16", "space_group": "C2/m", "property": "orbital make-up of the electronic states", "method": {"name": "r²SCAN+rVV10, with Löwdin's projections of the states", "program": "our DFT code", "known_error": "In our tests on 61 crystals, our DFT code and VASP agreed within 0.05 eV on a centre and 1 point on a share nine times in ten, but another choice of orbitals often changes a share by 10 to 60% of itself, and typically moves a centre by 0.1 eV, or by 0.3 for an early metal's d and 0.7 for a metal's p."}, "notes": ["Our DFT code projects the states on free atoms' orbitals, made orthogonal by Löwdin's method, and our own script averages over energy, so counts and shares are approximate.", "A shell's centre is the mean energy of the middle 80% of its filled states, over all its element's atoms, and its marks are the means around their 10% and 90% points. Its count includes its share of the bonds, so a formally empty shell has one too.", "Energies are from the valence-band top, and states are counted down to −12 eV, or −17 for K 3p. A shell may have gaps between its marks, so its centre is a mean and needn't be a level. Weight in a distant band can pull a mark far out, and the centre too.", "The shares of the highest filled and the lowest empty state are means over any states that are degenerate with them. Those within 0.3 eV can differ, since a flatter band nearby can outweigh that state.", "The rest of the states lies in shells that aren't named, such as most elements' outer s, or in no orbital, as between the atoms. Most metals' empty p shells aren't projected on, so their neighbours' counts and shares take in part of that weight.", "The remaining notes are on the crystal's structure and ground state.", "The gap in r²SCAN+rVV10 is typically 20 to 30% too narrow, by our tests."], "caution": "Some of these results are doubtful; see the notes after them.", "structure": {"cell": {"a": 11.67, "b": 15.936, "c": 6.765, "beta": 117.37}, "sites": [["K", "4i", 0.3547, 0, 0.1316], ["Mg", "2a", 0, 0, 0], ["C", "4g", 0, 0.3165, 0], ["C", "4h", 0, 0.317, 0.5], ["C", "8j", 0.1022, 0.1836, 0.5091], ["C", "8j", 0.104, 0.1825, 0.0151], ["O", "4g", 0, 0.3933, 0], ["O", "4h", 0, 0.3938, 0.5], ["O", "4i", 0.0902, 0, 0.7917], ["O", "4i", 0.1752, 0, 0.2948], ["O", "8j", 0.1985, 0.1472, 0.5162], ["O", "8j", 0.2023, 0.1473, 0.0297], ["N", "4g", 0, 0.1394, 0], ["N", "4h", 0, 0.1409, 0.5], ["N", "8j", 0.101, 0.2701, 0.5107], ["N", "8j", 0.1011, 0.2695, 0.0128], ["H", "8j", 0.0637, 0.049, 0.6926], ["H", "8j", 0.1782, 0.302, 0.5103], ["H", "8j", 0.1788, 0.3007, 0.0129], ["H", "8j", 0.1874, 0.0495, 0.3889]], "relaxed_in": "r²SCAN+rVV10", "starting_structure": "a measured one from the Crystallography Open Database"}, "values": {"filled_shells": {"K 3p": {"electrons_per_atom": 6.0, "centre_eV": -10.39, "lower_mark_eV": -10.6, "upper_mark_eV": -10.3}, "C 2p": {"electrons_per_atom": 1.8, "centre_eV": -6.34, "lower_mark_eV": -10.3, "upper_mark_eV": -3.8}, "O 2p": {"electrons_per_atom": 4.8, "centre_eV": -2.78, "lower_mark_eV": -6.5, "upper_mark_eV": -0.4}, "N 2p": {"electrons_per_atom": 4.0, "centre_eV": -4.84, "lower_mark_eV": -10.5, "upper_mark_eV": -0.5}, "H 1s": {"electrons_per_atom": 0.4, "centre_eV": -7.1, "lower_mark_eV": -9.5, "upper_mark_eV": -4.2}}, "shares_within_0.3_eV_of_the_valence_band_top_percent": {"O 2p": 69, "N 2p": 29, "C 2p": 1, "the rest": 2}, "shares_within_0.3_eV_of_the_conduction_band_bottom_percent": {"C 2p": 56, "O 2p": 23, "N 2p": 14, "H 1s": 1, "the rest": 6}, "shares_of_the_highest_filled_state_percent": {"O 2p": 74, "N 2p": 23, "the rest": 2}, "shares_of_the_lowest_empty_state_percent": {"C 2p": 56, "O 2p": 22, "N 2p": 14, "the rest": 8}}, "ground_state": {"method": "r²SCAN+rVV10", "program": "our DFT code", "energy_above_hull_meV_per_atom": 2, "magnetic_order": "none"}, "notes_on_the_results": {"notes": ["What a shell has below the lowest energy that is counted, as in the 2s bands of N, O and F, is left out, so its count can be short. That limit may run through a band here, so the marks and centres of C 2p and N 2p may depend on it.", "The highest energy at which K 3p holds most of the states is −10.28 eV, and the next band begins 1.15 eV above that."]}, "run_times": {"this_property": ["Our DFT code, r²SCAN+rVV10 single point with density of states (59 atoms, 36 k-points, 441-point k-mesh for the density of states): 1.8 min on 16 vCPUs (AMD EPYC)."]}}